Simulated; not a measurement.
{"formula": "Na2LiCrH6", "space_group": "Fm-3m", "property": "orbital make-up of the electronic states", "method": {"name": "r²SCAN, with Löwdin's projections of the states", "program": "our DFT code", "known_error": "In our tests on 61 crystals, our DFT code and VASP agreed within 0.05 eV on a centre and 1 point on a share nine times in ten, but another choice of orbitals often changes a share by 10 to 60% of itself, and typically moves a centre by 0.1 eV, or by 0.3 for an early metal's d and 0.7 for a metal's p."}, "notes": ["Our DFT code projects the states on free atoms' orbitals, made orthogonal by Löwdin's method, and our own script averages over energy, so counts and shares are approximate.", "A shell's centre is the mean energy of the middle 80% of its filled states, over all its element's atoms, and its marks are the means around their 10% and 90% points. Its count includes its share of the bonds, so a formally empty shell has one too.", "Energies are from the valence-band top, and states are counted down to −12 eV, or −17 for Cr 3d. A shell may have gaps between its marks, so its centre is a mean and needn't be a level. Weight in a distant band can pull a mark far out, and the centre too.", "The shares of the highest filled and the lowest empty state are means over any states that are degenerate with them. Those within 0.3 eV can differ, since a flatter band nearby can outweigh that state.", "The rest of the states lies in shells that aren't named, such as most elements' outer s, or in no orbital, as between the atoms. Most metals' empty p shells aren't projected on, so their neighbours' counts and shares take in part of that weight.", "The remaining notes are on the crystal's structure and ground state.", "r²SCAN can choose the wrong magnetic order, or give one to a crystal that really has none."], "caution": "The crystal's structure or ground state is in some doubt; see the notes after the results.", "values": {"filled_shells": {"Cr 3d": {"electrons_per_atom": 4.9, "centre_eV": -0.65, "lower_mark_eV": -2.3, "upper_mark_eV": 0.0}, "H 1s": {"electrons_per_atom": 1.4, "centre_eV": -1.86, "lower_mark_eV": -4.0, "upper_mark_eV": -0.7}}, "shares_within_0.3_eV_of_the_valence_band_top_percent": {"Cr 3d": 98, "H 1s": 2}, "shares_within_0.3_eV_of_the_conduction_band_bottom_percent": {"Cr 3d": 80, "H 1s": 5, "the rest": 15}, "shares_of_the_highest_filled_state_percent": {"Cr 3d": 98, "H 1s": 1}, "shares_of_the_lowest_empty_state_percent": {"Cr 3d": 80, "the rest": 20}}, "structure": {"cell": {"a": 7.31}, "sites": [["Na", "8c", 0.25, 0.25, 0.25], ["Li", "4a", 0, 0, 0], ["Cr", "4b", 0.5, 0.5, 0.5], ["H", "24e", 0.265, 0, 0]], "relaxed_in": "r²SCAN", "starting_structure": "a calculated one from the Alexandria database"}, "ground_state": {"method": "r²SCAN", "program": "our DFT code", "energy_above_hull_meV_per_atom": 0, "magnetic_order": "antiferromagnetic"}, "notes_on_the_results": {"notes": ["The remaining notes are on the crystal's structure and ground state.", "Without a U, the gap in r²SCAN of a compound with moments on an open d shell can be several times too narrow."]}, "run_times": {"this_property": ["Our DFT code, r²SCAN single point with density of states (40 atoms, 4×4×4 k-mesh, 9×9×9 k-mesh for the density of states, spin-polarised): 20 s on 16 vCPUs (AMD EPYC)."]}}